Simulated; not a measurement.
{"formula": "V2IrAl", "space_group": "F-43m", "property": "relaxed structure and formation energy", "method": {"name": "r²SCAN", "program": "dft", "known_error": "On magnetic metals in our tests, it missed measured formation enthalpies by 0.08 eV per atom and volumes by 2% on average. Its competing phases and elements may have used any of our builds. Put on one zero, their energies agreed within 0.13 meV per atom in nine of ten, but about one magnetic run in fifty ended in another state."}, "notes": ["A learned potential took the relaxation's first steps, and DFT finished it. No distortion of lower symmetry was looked for, except any that an order of spins or orbitals brings, so the crystal may be unstable against one.", "The values with spin–orbit coupling rest on a further run, with no atom moved and the spins started along c. All the others leave it out.", "The hull is built from a list of measured and predicted phases of these elements, in the same method. Most of those were relaxed by a learned potential and then loosely by DFT, which in a few left the potential's cell as it was.", "In our tests the cohesive energies of 22 transition metals missed by 0.4 eV per atom on average, and a compound carries its elements' errors in proportion.", "The states at the Fermi level are averaged over about 0.1 eV.", "A label such as V1 counts that element's sites, in the structure's order.", "The formation energy is relative to bcc V, fcc Ir and fcc Al.", "Our list of phases has no other structure of this formula, so none was compared.", "r²SCAN can give a metal moments that are too large, or that the real one lacks, and can choose the wrong order.", "r²SCAN's large moments on V made several metals' volumes over 5% too large in our tests."], "structure": {"cell": {"a": 6.044}, "sites": [["V", "4a", 0, 0, 0], ["V", "4c", 0.25, 0.25, 0.25], ["Ir", "4b", 0.5, 0.5, 0.5], ["Al", "4d", 0.75, 0.75, 0.75]], "relaxed_in": "r²SCAN", "before_relaxation": {"source": "a calculated one from the Open Quantum Materials Database", "space_group": "F-43m", "cell": {"a": 6.055}, "sites": [["V", "4a", 0, 0, 0], ["V", "4c", 0.25, 0.25, 0.25], ["Ir", "4b", 0.5, 0.5, 0.5], ["Al", "4d", 0.75, 0.75, 0.75]]}}, "values": {"formation_energy_eV_per_atom": -0.638, "energy_above_hull_meV_per_atom": 22, "cohesive_energy_eV_per_atom": 5.65, "band_gap_eV": 0.0, "states_at_fermi_level_per_eV_per_atom": 0.54, "unenhanced_sommerfeld_coefficient_mJ_per_K2_per_mol_of_atoms": 1.28, "density_g_per_cm3": 9.66, "volume_Å3_per_atom": 13.8, "magnetic_order": "ferrimagnetic", "kind_of_order_is_decided_in_this_method": true, "net_moment_μB_per_formula_unit": 1.99, "formation_energy_with_spin_orbit_eV_per_atom": -0.636, "band_gap_with_spin_orbit_eV": 0.0, "states_at_fermi_level_with_spin_orbit_per_eV_per_atom": 0.56, "dimensions_of_bonding": 3, "is_polar": false, "nearest_neighbours_Å": {"V–Al": 2.62, "V–Ir": 2.62, "V–V": 2.62}, "neighbours": {"V1": "4 V at 2.62 Å, 4 Al at 2.62 Å and 6 Ir at 3.02 Å", "V2": "4 Ir at 2.62 Å, 4 V at 2.62 Å and 6 Al at 3.02 Å", "Ir": "10 V (4 at 2.62 and 6 at 3.02 Å) and 4 Al at 2.62 Å", "Al": "10 V (4 at 2.62 and 6 at 3.02 Å) and 4 Ir at 2.62 Å"}, "lowest_mixture_of_other_formulas": [{"formula": "V3Ir", "space_group": "Pm-3n", "share_of_atoms": 0.515, "formation_energy_eV_per_atom": -0.563, "structure_is_from": "the Materials Project"}, {"formula": "V3Ir4Al8", "space_group": "Pm-3m", "share_of_atoms": 0.455, "formation_energy_eV_per_atom": -0.795, "structure_is_by_analogy": true}, {"formula": "V3Al", "space_group": "Fm-3m", "share_of_atoms": 0.03, "formation_energy_eV_per_atom": -0.278, "structure_is_from": "our own calculations"}], "energy_above_that_mixture_meV_per_atom": 22}, "run_times": {"relaxation_and_ground_state": ["The learned potential PET-OMat, first guess at the structure, which DFT may not use (4 atoms): 8 s on 4 vCPUs (AMD EPYC).", "r²SCAN single point (4 atoms, 6×6×6 k-mesh, spin-polarised): 10 s on 4 vCPUs (Intel Xeon).", "r²SCAN relaxation (4 atoms, 9×9×9 k-mesh, spin-polarised, 5 steps): 6 s on 4 vCPUs (AMD EPYC).", "r²SCAN relaxation, 2 runs (spin-polarised): 6 s (4 atoms, 16×16×16 k-mesh, 2 steps) and 8 s (8 atoms, 392 k-points, 5 steps) on 16 vCPUs.", "r²SCAN single point, 9 runs: from 3 s (4 atoms, 9×9×9 k-mesh, light settings) to 17 s (8 atoms, 864 k-points, spin-polarised) on 4 vCPUs (AMD EPYC), summing to 78 s.", "r²SCAN single point, 3 runs (16 atoms, 256 k-points, spin-polarised, light settings): 7 to 20 s each on 16 vCPUs, summing to 38 s.", "r²SCAN single point with band energies, 3 runs (4 atoms, 16×16×16 k-mesh, spin-polarised): from 8 s (bands at 12 k-points) to 14 s (bands at 132 k-points) on 4 vCPUs (AMD EPYC), summing to 31 s.", "r²SCAN single point with density of states (4 atoms, 14×14×14 k-mesh, spin-polarised): 8 s on 4 vCPUs (AMD EPYC).", "r²SCAN+SOC single point with density of states (4 atoms, 14×14×14 k-mesh): 26 s on 16 vCPUs (Intel Xeon).", "Together these used 30 vCPU-minutes."]}}